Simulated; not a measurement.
{"formula": "MgZrNi2", "space_group": "P4/mmm", "property": "Bader charges", "method": {"name": "r²SCAN, with Bader's analysis of the density", "program": "our DFT code", "known_error": "In our tests on over 100 crystals, our DFT code's and VASP's mean charges of an element differed by 0.01 e in the median, and by about 0.3 e at most, in perchlorates, where our DFT code's match a calculation with all the electrons."}, "notes": ["A Bader charge is not an oxidation state: in a salt it's usually smaller, and in an alloy it also counts how the atoms share the space.", "Our own script averages the atoms' charges, and gives any maximum of the density on a bond between two like atoms of a non-metal or metalloid to those atoms.", "Electrons between the atoms, as in an electride, count as an atom's unless the density has a maximum there."], "caution": "The crystal's structure or ground state is in some doubt; see the notes after the results.", "values": {"mean_charges_e": {"Mg": 1.54, "Zr": 1.43, "Ni": -1.49}, "mean_basin_volumes_Å3": {"Mg": 6.0, "Zr": 13.7, "Ni": 21.1}}, "structure": {"cell": {"a": 3.155, "c": 6.229}, "sites": [["Mg", "1a", 0, 0, 0], ["Zr", "1b", 0, 0, 0.5], ["Ni", "2h", 0.5, 0.5, 0.2629]], "relaxed_in": "r²SCAN", "starting_structure": "a calculated one from the Alexandria database"}, "ground_state": {"method": "r²SCAN", "program": "our DFT code", "energy_above_hull_meV_per_atom": 91, "magnetic_order": "none"}, "notes_on_the_results": {"notes": ["The remaining notes are on the crystal's structure and ground state.", "Another structure of this formula, one from the Materials Project in space group Fm-3m, lies 52 meV per atom below the crystal."]}, "run_times": {"this_property": ["Our DFT code, r²SCAN single point with Bader charges (4 atoms, 3,388 k-points): 27 s on 4 vCPUs (Intel Xeon)."]}}